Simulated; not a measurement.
{"formula": "AgFe2S3", "space_group": "P2_1/c", "property": "altermagnetism and spin splitting", "method": {"name": "r²SCAN", "program": "dft", "known_error": "Its classing of a given order agreed with a second analysis for all 137 antiferromagnets in our tests, so it is as sure as the calculated order and structure."}, "notes": ["The remaining notes are on the crystal's structure and ground state.", "r²SCAN's large moments can open a gap in a chalcogenide or pnictide of Fe, Co or Ni that is really a metal, as FeSe is, though a real gap may also be over twice as wide.", "r²SCAN can choose the wrong magnetic order, or give one to a crystal that really has none."], "values": {"is_altermagnet": false, "largest_spin_moment_within_a_sphere_μB": 3.24, "best_other_order_less_best_altermagnet_meV_per_magnetic_atom": -151}, "structure": {"cell": {"a": 6.657, "b": 6.54, "c": 13.226, "beta": 120.6}, "sites": [["Ag", "4e", 0.1616, 0.114, 0.3299], ["Fe", "4e", 0.1771, 0.6233, 0.5045], ["Fe", "4e", 0.5037, 0.6286, 0.3326], ["S", "4e", 0.1543, 0.2275, 0.0047], ["S", "4e", 0.206, 0.7336, 0.3521], ["S", "4e", 0.4963, 0.7213, 0.6768]], "relaxed_in": "r²SCAN", "starting_structure": "a measured one from the Crystallography Open Database"}, "ground_state": {"method": "r²SCAN", "program": "dft", "energy_above_hull_meV_per_atom": 0, "magnetic_order": "antiferromagnetic"}, "notes_on_the_results": {"notes": ["In the calculated order, spins are parallel out to 2.68 Å, and opposed in all of the Fe1–Fe1 pairs at 2.81 Å and in all of the Fe1–Fe2 pairs at 3.86 Å. An element's sites are numbered as they come in the structure. The real crystal's pattern can be another.", "It isn't an altermagnet, since an inversion takes one spin's atoms to the other's, which makes the two spins' bands the same at every k-point. Of the orders that were searched, the best altermagnet lies 151 meV per Fe higher. That compares the best order of each sort on the structure and k-points of the search's rougher runs, and so leaves out what each gains by relaxing."]}}